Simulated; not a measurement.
{"formula": "RaBiO2Br", "space_group": "Cmcm", "property": "refractive index and optical absorption", "method": {"name": "r²SCAN+rVV10 by independent particles, moved to HSE06's gap, without excitons, local fields, phonons or spin–orbit coupling", "program": "dft", "known_error": "In our tests on 54 crystals with direct gaps over 1.2 eV, it missed the refractive index measured below the gap by 3% on average, while Abbe numbers were about a quarter too high, and absorption near the edge was often only half the measured."}, "notes": ["If p, d or f levels of Bi form a band edge, spin–orbit coupling mixes them, which can brighten a weak or forbidden transition, though not one that parity forbids, and can shrink the spread between polarisations.", "The onsets share the error of HSE06's gap. In our tests on 56 compounds of Tl, Pb or Bi, HSE06 without spin–orbit coupling missed the measured gap by 0.5 eV on average, and was usually too wide.", "Coordinates of k are in the reciprocal axes of the conventional cell.", "The remaining notes are on the crystal's structure and ground state.", "Nearly all the compounds of Ra from which the hull is built are copies of like elements' compounds, so a missing competing phase is likelier than usual.", "Without spin–orbit coupling, a wide gap in r²SCAN+rVV10 of an oxide of Bi is typically within about 10% of the measured edge of absorption.", "With spin–orbit coupling a gap in r²SCAN+rVV10 is usually too narrow, so it needn't be nearer the real one than the gap without."], "caution": "Some of these results are doubtful; see the notes after them.", "values": {"refractive_index_at_long_wavelengths": 2.03, "electronic_permittivity": 4.11, "refractive_index_at_589_nm": 2.08, "refractive_index_at_589_nm_by_polarisation": {"along a": 2.09, "along b": 2.02, "along c": 2.14}, "birefringence_at_long_wavelengths": 0.114, "birefringence_at_589_nm": 0.126, "abbe_number": 26, "onset_of_direct_absorption_at_1_per_μm_eV": 4.55, "onset_above_band_gap_eV": 0.47, "onset_of_direct_absorption_at_10_per_μm_eV": 4.93, "direct_absorption_at_589_nm_per_μm": 0, "efficiency_of_an_ideal_solar_cell_0.5_μm_thick_by_direct_absorption_percent": 0.0}, "structure": {"cell": {"a": 6.08, "b": 13.595, "c": 5.802}, "sites": [["Ra", "4c", 0, 0.116, 0.25], ["Bi", "4c", 0, 0.4286, 0.25], ["O", "8e", 0.2796, 0, 0], ["Br", "4c", 0, 0.7505, 0.25]], "relaxed_in": "r²SCAN+rVV10", "starting_structure": "a calculated one, made by putting other elements into a structure from the Materials Project or the Crystallography Open Database, with its cell estimated from like compounds, by learned potentials and a fit to DFT's volumes"}, "ground_state": {"method": "r²SCAN+rVV10", "program": "dft", "energy_above_hull_meV_per_atom": 0, "magnetic_order": "none"}, "notes_on_the_results": {"notes": ["Every transition is moved up by 0.67 eV, which makes the least direct gap 4.12 eV, as in HSE06. The band gap in HSE06 is 4.08 eV, and without phonons nothing is absorbed between the two.", "The transition across r²SCAN+rVV10's least direct gap, at a point near k = (0.38, 0, 0), is forbidden or nearly so: its Kane energy 2|p|²/m is under 0.01 eV. The first transition at that point whose mean Kane energy is 1 eV or more lies 0.51 eV higher.", "Direct absorption that is under 1 per μm, but can still matter in a thick piece, begins at the least direct gap of 4.12 eV.", "Some polarisation reaches 1 per μm at 4.53 eV, and at 5.14 eV all of them do, a spread of 0.61 eV. By axis, it is first reached at 5.14 eV along a, 4.53 eV along b and 4.61 eV along c.", "Up to 11 eV, the mean ε₂, smoothed by 0.1 eV, has peaks of 6.0 at 6.7 eV and 4.8 at 8.9 eV.", "Spin–orbit coupling, which is left out, narrows the least direct gap by 0.26 eV, and may move the onsets by as much."]}, "run_times": {"this_property": ["HSE06 single point with band energies (10 atoms, 36 k-points, bands at 6 k-points): 14 s on 16 vCPUs (Intel Xeon).", "r²SCAN+rVV10 single point with independent-particle optics, 2 runs (10 atoms, 80 k-points): 25 s (1 k-point for the optics, 31 empty bands) and 3.8 min (55 empty bands, k·p interpolation between the k-points) on 4 vCPUs (AMD EPYC).", "Together these used 21 vCPU-minutes."]}}